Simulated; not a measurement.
{"formula": "C18H14N4", "space_group": "P-1", "property": "orbital make-up of the electronic states", "method": {"name": "r²SCAN+rVV10, with Löwdin's projections of the states", "program": "our DFT code", "known_error": "In our tests on 61 crystals, our DFT code and VASP agreed within 0.05 eV on a centre and 1 point on a share nine times in ten, but another choice of orbitals often changes a share by 10 to 60% of itself, and typically moves a centre by 0.1 eV, or by 0.3 for an early metal's d and 0.7 for a metal's p."}, "notes": ["Our DFT code projects the states on free atoms' orbitals, made orthogonal by Löwdin's method, and our own script averages over energy, so counts and shares are approximate.", "A shell's centre is the mean energy of the middle 80% of its filled states, over all its element's atoms, and its marks are the means around their 10% and 90% points. Its count includes its share of the bonds, so a formally empty shell has one too.", "What a shell has below the lowest energy that is counted, as in the 2s bands of N, O and F, is left out, so its count can be short.", "Energies are from the valence-band top, and states are counted down to −12 eV. A shell may have gaps between its marks, so its centre is a mean and needn't be a level. Weight in a distant band can pull a mark far out, and the centre too.", "The shares of the highest filled and the lowest empty state are means over any states that are degenerate with them. Those within 0.3 eV can differ, since a flatter band nearby can outweigh that state.", "The rest of the states lies in shells that aren't named, such as most elements' outer s, or in no orbital, as between the atoms.", "The remaining notes are on the crystal's structure and ground state.", "In a crystal of molecules, the gap in r²SCAN+rVV10 was typically 35 to 45% narrower than by G₀W₀ in our tests."], "values": {"filled_shells": {"C 2p": {"electrons_per_atom": 2.8, "centre_eV": -4.68, "lower_mark_eV": -9.3, "upper_mark_eV": -1.1}, "H 1s": {"electrons_per_atom": 0.7, "centre_eV": -5.39, "lower_mark_eV": -9.4, "upper_mark_eV": -1.8}, "N 2p": {"electrons_per_atom": 3.5, "centre_eV": -2.86, "lower_mark_eV": -6.3, "upper_mark_eV": -0.4}}, "shares_within_0.3_eV_of_the_valence_band_top_percent": {"C 2p": 54, "N 2p": 37, "H 1s": 5, "the rest": 4}, "shares_within_0.3_eV_of_the_conduction_band_bottom_percent": {"C 2p": 67, "N 2p": 28, "H 1s": 2, "the rest": 4}, "shares_of_the_highest_filled_state_percent": {"C 2p": 69, "N 2p": 27, "H 1s": 3, "the rest": 1}, "shares_of_the_lowest_empty_state_percent": {"C 2p": 71, "N 2p": 25, "H 1s": 1, "the rest": 3}}, "structure": {"cell": {"a": 4.636, "b": 6.848, "c": 11.512, "alpha": 78.11, "beta": 86.59, "gamma": 72.92}, "sites": [["C", "2i", 0.0246, 0.0784, 0.1923], ["C", "2i", 0.0524, 0.2762, 0.6559], ["C", "2i", 0.1035, 0.841, 0.3844], ["C", "2i", 0.131, 0.0398, 0.8466], ["C", "2i", 0.1412, 0.0192, 0.3081], ["C", "2i", 0.1686, 0.2193, 0.7712], ["C", "2i", 0.2963, 0.1431, 0.3489], ["C", "2i", 0.3268, 0.3509, 0.8101], ["C", "2i", 0.4299, 0.5417, 0.0549], ["H", "2i", 0.0602, 0.2153, 0.134], ["H", "2i", 0.0853, 0.4141, 0.5978], ["H", "2i", 0.1986, 0.7963, 0.473], ["H", "2i", 0.2289, -0.0054, 0.9349], ["H", "2i", 0.1938, 0.6311, 0.0352], ["H", "2i", 0.3654, 0.4785, 0.7416], ["H", "2i", 0.4301, 0.4115, 0.129], ["N", "2i", 0.4141, 0.3197, 0.9168], ["N", "2i", 0.4188, 0.2466, 0.3818]], "relaxed_in": "r²SCAN+rVV10", "starting_structure": "a measured one from the Crystallography Open Database"}, "ground_state": {"method": "r²SCAN+rVV10", "program": "our DFT code", "energy_above_hull_meV_per_atom": 253, "magnetic_order": "none"}, "run_times": {"this_property": ["Our DFT code, r²SCAN+rVV10 single point with density of states (36 atoms, 72 k-points, 585-point k-mesh for the density of states): 72 s on 16 vCPUs (AMD EPYC)."]}}